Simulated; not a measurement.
{"formula": "BaAg", "space_group": "Pm-3m", "property": "Bader charges", "method": {"name": "r²SCAN, with Bader's analysis of the density", "program": "our DFT code", "known_error": "In our tests on over 100 crystals, our DFT code's and VASP's mean charges of an element differed by 0.01 e in the median, and by about 0.3 e at most, in perchlorates, where our DFT code's match a calculation with all the electrons."}, "notes": ["A Bader charge is not an oxidation state: in a salt it's usually smaller, and in an alloy it also counts how the atoms share the space.", "Our own script averages the atoms' charges, and gives any maximum of the density on a bond between two like atoms of a non-metal or metalloid to those atoms.", "Electrons between the atoms, as in an electride, count as an atom's unless the density has a maximum there."], "values": {"mean_charges_e": {"Ba": 1.14, "Ag": -1.14}, "mean_basin_volumes_Å3": {"Ba": 30.2, "Ag": 37.8}}, "structure": {"cell": {"a": 4.08}, "sites": [["Ba", "1a", 0, 0, 0], ["Ag", "1b", 0.5, 0.5, 0.5]], "relaxed_in": "r²SCAN", "starting_structure": "a calculated one from the Alexandria database"}, "ground_state": {"method": "r²SCAN", "program": "our DFT code", "energy_above_hull_meV_per_atom": 39, "magnetic_order": "none"}, "notes_on_the_results": {"notes": ["The remaining notes are on the crystal's structure and ground state.", "The crystal lies 39 meV per atom above another structure of this formula, a measured one (COD 2105337) in space group Pnma."]}, "run_times": {"this_property": ["Our DFT code, r²SCAN single point with Bader charges (2 atoms, 3,456 k-points): 10 s on 4 vCPUs (Intel Xeon)."]}}